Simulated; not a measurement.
{"fragment": "RuCp2", "formula": "RuC10H10", "covered_by": "(Cp)*, 4 in the cell, or 2.5 a nm²", "abbreviations": {"Cp": "cyclopentadienyl, C5H5"}, "face": "RuAl(100)", "about": "Part of a network of reactions for the thermal atomic layer deposition of RuAl on itself. The slab was cut from the crystal at rev-vdW-DF2's lattice (a = 2.993 Å), and is 8.8 Å thick, with its lowest 57% of atoms held and Al outermost. In rev-vdW-DF2 it had the lowest surface energy of 8 endings of 5 low-index faces that aren't polar, each in its smallest cell, at chemical potentials midway between those of the film's equilibria with its two neighbouring solids. In rev-vdW-DF2's tests of this slab with Cl, CO and an adatom, a finer k-mesh than the energies' moved an energy of adsorption by up to 0.02 eV (0.9%), a wider cell (where the site was the same) by 0.02 eV (0.9%), and more held layers by 0.02 eV (1.2%), where the percentages are of those energies' mean size.", "method": "Plane-wave PAW DFT in our DFT code. rev-vdW-DF2 made the structures and vibrations, from starts that learned potentials proposed, and r²SCAN+rVV10, optB88-vdW and RPBE are single points on those structures. optB88-vdW is close kin to rev-vdW-DF2, so their agreement shows little. RPBE has no dispersion, so it binds large fragments too weakly, to the slab and to each other. A star marks what is adsorbed. Energies are electronic, with no zero-point energy unless they say so. PET-MAD ran with D3 dispersion. The slab is Al72Ru54, with its lowest 72 atoms held, in a cell of 1.61 nm² by 30 Å, with a dipole correction. Its k-mesh is 2×2 shifted for structures and 3×3 for energies, which are extrapolated from a Gaussian smearing of 0.2 eV. Each energy had a search for lower electronic states. rev-vdW-DF2's also tested for a magnet, and the other methods have spin only where it found one. In a bond or a structure the slab's atoms are marked (s) and the layer's (l), and z is from the slab's highest atom under the layer alone. Atoms count as bonded within 1.22 times the sum of their covalent radii plus 0.1 Å, and hollows of different stacking aren't told apart. Wavenumbers are with the slab held still, so by the reduced mass the stretch of a bond to one of its atoms is too low, by up to about half where that atom is much the lighter. The layer is held still too, so the stretch of a heavy atom's bond to one of its light atoms can be several times too low. The layer's copies are spectators, and whatever the equation names is added to them. Every structure has that same count, which stay whole on the slab but are arranged anew, and its energy is taken against the layer alone, as its own search arranged it, which needn't be the lowest way. What is added can squeeze the spectators into the rest of a small cell, which can cost more than on a wide face at this coverage. Only a metal atom that is added, bare or in a complex, may bond to spectators, and not if one of its ligands is their like. Any other bond to one counts as another species, and so as another step. Whether such a layer would form, or last at a process's temperature, isn't tested here.", "the_layer_alone_in_rev-vdW-DF2": {"copies_by_their_bonds": {"C to 1 Al": 3, "C to 1 Al (×2)": 1}}, "known_errors": ["Against 9 binding energies of H, O and small molecules on Ru, Rh and Ir, derived from measurements, the mean absolute error was 0.33 eV (29% of the mean size) in rev-vdW-DF2, 0.49 (43%) in r²SCAN+rVV10, 0.33 (29%) in optB88-vdW and 0.29 (25%) in RPBE. In rev-vdW-DF2, all of them were too strong. RPBE's error is mostly that of NH₃ and two alkanes, which it binds too weakly or not at all. In rev-vdW-DF2, 7 differences between them of over 0.2 eV (0.61 on average) were 25% off, and 100% had the right sign. So rev-vdW-DF2 missed our pass mark (0.2 eV and 25%, with differences under 50% off and 85% right in sign). Trends between faces are barely tested. No measured case had a halogen, a precursor or a large ligand, or was on Mo or a compound.", "In all 26 whole reactions that were checked against tabulated enthalpies (of metal halides, carbonyls and RuO₄), all four methods put the way from the gaseous precursor to the film too far uphill, by a mean 1.6 to 1.9 eV a molecule (47% to 57% of the mean size). Their spread doesn't show this error, and how it's shared among the steps is unknown.", "That check is of clean faces. Among spectators only two values were checked, water's binding among O on Ru and CO's barrier to burning among O on Rh (with 0.44 of a layer, against the measured 0.5), and the mean absolute error was 0.18 eV (20% of the mean size) in rev-vdW-DF2, 0.33 (37%) in r²SCAN+rVV10, 0.18 (21%) in optB88-vdW and 0.27 (30%) in RPBE. These are too few for a pass.", "A lower arrangement may exist. A fragment that is no step's reactant has seldom had such a start.", "Of 161 random states and tops on covered faces, a search twice as long from another seed found one lower by over 0.1 eV for 29 (18%), by 1.12 eV at most, and only a higher one for 25. It found one for 1 of the 2 that had none.", "In 14 random cases with no spin in the narrower cells, VASP's r²SCAN+rVV10 gave the saddles' heights over their two ends within 0.008 eV of this program's on average (1.0% of their mean size), and 0.04 eV at worst."], "search": "The learned potential PET-MAD relaxed 56 starts, and then 32 changes to the lowest. The starts brought the free molecule down onto the layer or into a hole in it, or took its poses from the clean face, so a lower form may lie behind a barrier. Another learned potential relaxed the lowest again. DFT relaxed 4 of the proposed structures.", "reaction": "RuCp2(g) → RuCp2*", "its_energy_eV": {"covered": {"rev-vdW-DF2": -0.64, "r²SCAN+rVV10": -0.71, "optB88-vdW": -0.82, "RPBE": 0.54, "range": "1.36 eV, 201% of their mean size (0.18 eV without RPBE)", "signs": "differ, but only by RPBE's"}, "clean": {"rev-vdW-DF2": -0.54, "r²SCAN+rVV10": -0.59, "optB88-vdW": -0.62, "RPBE": 0.17}}, "rise_from_the_clean_face_eV": {"rev-vdW-DF2": -0.1, "r²SCAN+rVV10": -0.12, "optB88-vdW": -0.2, "RPBE": 0.37, "range": "0.57 eV, 289% of their mean size (0.10 eV without RPBE)", "signs": "differ, but only by RPBE's"}, "in_rev-vdW-DF2": {"bonded": "it lies clear of the slab", "bonded_on_the_clean_face": "no bond to the slab", "bonds_to_the_slab_Å": "none, and the nearest contact is 2.96 Å", "own_bonds_Å": {"Ru1–C2": 2.19, "Ru1–C4": 2.19, "C2–C4": 1.43, "Ru1–C6": 2.18, "C4–C6": 1.43, "Ru1–C8": 2.18, "C6–C8": 1.43, "Ru1–C10": 2.19, "C2–C10": 1.43, "C8–C10": 1.43, "Ru1–C12": 2.19, "Ru1–C14": 2.19, "C12–C14": 1.44, "Ru1–C16": 2.18, "C14–C16": 1.44, "Ru1–C18": 2.17, "C16–C18": 1.44, "Ru1–C20": 2.18, "C12–C20": 1.43, "C18–C20": 1.43}, "bader_charge_e": -0.02, "bader_charges_e": {"Ru1": 0.61, "C2": -0.1, "C4": -0.1, "C6": -0.1, "C8": -0.1, "C10": -0.1, "C12": -0.11, "C14": -0.13, "C16": -0.14, "C18": -0.11, "C20": -0.1}, "work_function_eV": {"the_layer_alone": 3.81, "with_it": 3.56}, "wavenumbers_cm-1": "19 33 40 46 53 61 73 153 156 328 380 386 389 442 443 571 572 588 590 781 787 793 794 795 804 820 823 825 828 855 865 875 878 980 981 990 991 1031 1034 1039 1043 1093 1100 1235 1235 1329 1332 1350 1352 1390 1391 1396 1397 3096 3109 3128 3130 3131 3136 3142 3144 3148 3153", "to_the_nearest_spectators_Å": ["H17–H(l) 2.36", "H15–H(l) 2.51", "C18–H(l) 2.71"], "structure_Å": "Ru1 0.00 0.00 5.21; C2 -1.84 -1.05 5.78; H3 -2.20 -1.97 5.31; C4 -0.97 -0.96 6.92; H5 -0.55 -1.79 7.47; C6 -0.77 0.43 7.20; H7 -0.16 0.84 8.01; C8 -1.50 1.20 6.24; H9 -1.55 2.28 6.18; C10 -2.17 0.28 5.36; H11 -2.82 0.55 4.53; C12 1.87 -1.00 4.63; H13 2.22 -1.94 5.04; C14 1.03 -0.86 3.47; H15 0.65 -1.67 2.85; C16 0.80 0.55 3.26; H17 0.22 0.99 2.45; C18 1.50 1.27 4.28; H19 1.54 2.35 4.40; C20 2.16 0.31 5.13; H21 2.78 0.54 5.99; H(l) -1.80 2.19 2.68; H(l) 1.35 -4.07 2.81; H(l) 3.59 0.59 2.69"}, "run_times": ["a search for a fragment's layers with the learned potential PET-MAD (226 atoms): 6,252 s on 16 vCPUs (AMD EPYC).", "anneals by molecular dynamics, and relaxations with a learned potential, and not DFT (166 atoms): 104 s on one shared H100.", "relaxations with a learned potential, and not DFT, 2 runs (166 to 187 atoms): 2 to 3 s each on one shared H100.", "rev-vdW-DF2 relaxation of a slab in our DFT code, 8 runs (166 to 187 atoms): 595 to 2,081 s each on 16 vCPUs (AMD EPYC, Intel Xeon).", "rev-vdW-DF2 single point on a slab in our DFT code, with a search for lower electronic states, 4 runs (166 to 187 atoms): 104 to 758 s each on 16 vCPUs (AMD EPYC, Intel Xeon).", "a search for a fragment's poses with the learned potential PET-MAD (147 atoms): 1,067 s on 16 vCPUs (AMD EPYC).", "a search for a fragment's poses among spectators with the learned potential PET-MAD (187 atoms): 833 s on 16 vCPUs (AMD EPYC).", "r²SCAN+rVV10 single point on a slab in our DFT code, with a search for lower electronic states, 2 runs (166 to 187 atoms): 242 to 286 s each on 16 vCPUs (AMD EPYC).", "optB88-vdW single point on a slab in our DFT code, with a search for lower electronic states, 2 runs (166 to 187 atoms): 90 to 317 s each on 16 vCPUs (AMD EPYC, Intel Xeon).", "RPBE single point on a slab in our DFT code, with a search for lower electronic states, 2 runs (166 to 187 atoms): 85 to 188 s each on 16 vCPUs (AMD EPYC, Intel Xeon).", "rev-vdW-DF2 force constants of an adsorbate by finite differences in our DFT code, 4 runs (187 atoms): 918 to 3,053 s each on 16 vCPUs (AMD EPYC, Intel Xeon)."]}